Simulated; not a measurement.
{"film": "amorphous SiO₂ of low density", "guest": "Mn", "charge": "0", "method": "Plane-wave PAW DFT in our DFT code, at Γ, in fixed periodic cells with one added atom of the guest. Many starts were proposed by a learned potential, and r²SCAN found every structure here, with a cutoff of 330 eV, coarse grids and a held total spin. Energies are single points at those structures, with a free spin and the program's search for lower electronic states, in r²SCAN, r²SCAN+rVV10 and PBEsol at 570 eV, and in HSE06 and DD-PBE0 at 510 eV. (The cutoffs are smooth, and the program's warnings quote their upper ends, 10% higher.) Another method may prefer another site, spin or path than r²SCAN's. DD-PBE0 is PBE0 with 1/ε∞ of exact exchange, here 0.51. A full shell with a wide gap was tested for a magnetic state only in r²SCAN. There is no spin–orbit coupling, and no thermal or zero-point term. A cell's highest filled and lowest empty Kohn–Sham levels are given where they lie at the guest, shifted for its images, which can put them outside the gap.", "cells": "The film is modelled by 5 periodic cells, with no surface, which were chosen from 12 for a low energy and a wide gap. Each was built from chosen groups, with no dangling bond, by Wooten, Winer and Weaire's bond switching on our own rough springs, at a chosen 1.8 g/cm³, so its chemistry is assumed, and a deposited film has more defects. The learned potential PET-MAD-S 1.6 then relaxed each, with or without a brief anneal, and kept whichever of 60 or more local disturbances lowered it, and r²SCAN+rVV10 relaxed it to zero stress. This record uses 2 of them.", "check_against_measurements": "This film and charge haven't been checked. In the method's main check, which it missed, singly charged ions' barriers in SiO₂ and As₂Se₃ were about a quarter too low. Six looser comparisons were from 56% too low to 31% too high, and four disputed or doubtful measurements were missed by factors of 2 to 9.", "known_errors": "Cells' barriers scatter by a median 21% of their mean. A missed chain leaves a barrier too high, and a missed site too low. Searched twice as hard from another seed, 11 barriers under 2.8 eV moved by a mean of 7% (37% at worst). Higher ones are usually too high: 11 moved by a mean of 12% (39% at worst), mostly downwards. The RPA, at r²SCAN's structures, differed from 113 full shells' barriers by a mean of 4%, and VASP's r²SCAN from 14 barriers by 1%. In cells four times as large, 9 barriers at charge +1 moved by a mean of 1.4%, and 3 other saddles weren't found again. Real films have rarer and deeper traps, and other defects, than a few small cells do.", "film_alone": {"atoms_in_a_cell": {"Si": 36, "O": 72}, "density_g_per_cm3": 1.97, "r²SCAN_permittivity_at_Γ_as_a_median_of_three_cells": {"static": 3.31, "optical": 1.98}, "gap_at_Γ_eV": {"r²SCAN": 6.48, "r²SCAN+rVV10": 6.36, "PBEsol": 5.73, "HSE06": 7.53, "DD-PBE0": 10.99}}, "definitions": "A cell's barrier is the highest top on the lowest chain of hops found that takes the guest from its lowest site to a site at least 10 Å away, and counts from the lowest site. The search, in r²SCAN, pulled the guest from the low sites in many directions, ran elastic bands between some of them, converged the saddles that mattered, and relaxed to both sides of each. The other methods were run only at the first site and r²SCAN's one or two highest tops, so they can miss their own highest. It's that atom's own barrier, with no field and no other defect. The charge is the whole cell's, and the barrier has no correction for its images. The film's strain energy is that of its atoms as they stand, with the guest taken away, over the untouched film. Its lasting change compares the last site with the first, each emptied and relaxed. Two of the film's atoms count as bonded up to 0.33 Å over their covalent radii's sum, unless both are Si, Ge, B or P and they share two or more N, O or C neighbours. A bond is listed as broken or made only if their distance also changes by over 0.5 Å, and a metal's contacts with metals, Si or Ge aren't listed.", "this_charge's_mean_energy_over_the_stablest_at_mid-gap_eV": {"r²SCAN": 0.3, "HSE06": 0.86}, "mean_barrier_eV": {"r²SCAN": 1.25, "r²SCAN+rVV10": 1.24, "PBEsol": 1.32, "HSE06": 1.2, "DD-PBE0": 1.2}, "methods_spread_percent_of_r²SCAN's": 10, "methods_agree_on_the_cells'_order": true, "rates": {"about": "log₁₀ of the rate a second of such a move, from each method's mean barrier, with an assumed prefactor of 10¹³ a second, no field, and the film and the charge unchanged. An error of 0.2 eV is 1.5 powers of ten at 400 °C.", "100 °C": {"r²SCAN": -3.9, "r²SCAN+rVV10": -3.7, "PBEsol": -4.8, "HSE06": -3.2, "DD-PBE0": -3.2, "r²SCAN's_slowest_and_fastest_cells": [-8.9, 1.0]}, "400 °C": {"r²SCAN": 3.6, "r²SCAN+rVV10": 3.7, "PBEsol": 3.1, "HSE06": 4.0, "DD-PBE0": 4.0, "r²SCAN's_slowest_and_fastest_cells": [0.9, 6.4]}}, "by_cell": {"cell 1": {"search": "86 pulls and 13 bands met 45 sites and 6 converged saddles, in 4,200 force calls, until nothing was left to try.", "barrier_eV": {"r²SCAN": 1.62, "r²SCAN+rVV10": 1.6, "PBEsol": 1.6, "HSE06": 1.71, "DD-PBE0": 1.85}, "r²SCAN": {"lowest_site": {"film's_bonds_changed": {"broken": {"Si–O": 1}}, "neighbours_Å": "O 1.88, O 2.30, Si 2.46", "guest's_Bader_charge_e": 1.14, "cell's_moment_μB": 5.0, "guest's_Hirshfeld_moment_μB": 4.62, "highest_filled_level": {"over_the_film's_valence_edge_eV": 3.11, "share_on_the_guest": 0.47}, "lowest_empty_level": {"over_the_film's_valence_edge_eV": 5.72, "share_on_the_guest": 0.77}, "film's_strain_energy_eV": 5.98, "atoms_within_3.6_Å_of_the_guest_xyz": "O 1.63 0.79 -0.49; O -1.01 0.77 1.92; Si 0.66 -2.22 -0.84; O -1.17 2.13 -1.06; O -0.83 -0.36 -3.02; O 1.49 1.27 2.59; Si -2.63 0.91 1.68; Si 0.10 0.71 3.18; O -3.11 -0.42 0.89; Si 2.43 2.15 -0.59; O -0.58 -2.77 -1.80; O 1.96 -2.14 -1.88; Si -0.04 3.01 -1.93; O 1.01 -3.44 0.20"}, "highest_top": {"distance_from_the_lowest_site_Å": 3.1, "film's_bonds_changed_since_then": {"made": {"Si–O": 1}}, "neighbours_Å": "O 2.10, Si 2.56", "guest's_Bader_charge_e": 0.54, "cell's_moment_μB": 5.0, "guest's_Hirshfeld_moment_μB": 5.06, "highest_filled_level": {"over_the_film's_valence_edge_eV": 3.29, "share_on_the_guest": 0.42}, "lowest_empty_level": {"over_the_film's_valence_edge_eV": 5.52, "share_on_the_guest": 0.76}, "film's_strain_energy_eV": 1.82, "atoms_within_3.6_Å_of_the_guest_xyz": "O -1.11 0.98 -1.49; Si -1.62 -0.83 -1.80; O -1.25 2.24 1.59; Si -0.59 2.53 -1.66; O -2.03 -2.17 -0.89; O 0.08 3.15 -0.32; O -0.67 -1.25 -3.08; O -2.12 -2.19 1.83"}, "hops": [{"top_eV": 1.62, "neighbours_at_the_top_Å": "O 2.10, Si 2.56", "next_site_eV": 0.87, "neighbours_there_Å": "none (the nearest is O at 3.87)", "guest_moves_Å": 7.3, "film's_largest_move_Å": 1.4, "lesser_sites_passed": 1}, {"top_eV": 1.19, "top_is": "the highest point of a pull or a band, as no saddle converged", "neighbours_at_the_top_Å": "O 2.64", "next_site_eV": 0.87, "neighbours_there_Å": "none (the nearest is O at 3.62)", "guest_moves_Å": 3.3, "film's_largest_move_Å": 0.0}, {"top_eV": 1.34, "top_is": "the highest point of a pull or a band, as no saddle converged", "neighbours_at_the_top_Å": "O 2.46, O 2.60", "next_site_eV": 0.86, "neighbours_there_Å": "none (the nearest is O at 3.69)", "guest_moves_Å": 6.6, "film's_largest_move_Å": 0.0}], "film's_bonds_changed_at_the_end": {"made": {"Si–O": 1}}, "lasting_change_in_the_film_eV": 0.0}}, "cell 2": {"search": "207 pulls and 14 bands met 44 sites and 5 converged saddles, in 5,487 force calls, of which the last 3,661 gained little or nothing.", "barrier_eV": {"r²SCAN": 0.89, "r²SCAN+rVV10": 0.89, "PBEsol": 1.04, "HSE06": 0.68, "DD-PBE0": 0.55}, "r²SCAN": {"lowest_site": {"film's_bonds_changed": {"broken": {"Si–O": 1}}, "neighbours_Å": "O 1.92, O 2.36, O 2.43, Si 2.46", "guest's_Bader_charge_e": 1.18, "cell's_moment_μB": 5.0, "guest's_Hirshfeld_moment_μB": 4.63, "highest_filled_level": {"over_the_film's_valence_edge_eV": 3.25, "share_on_the_guest": 0.44}, "lowest_empty_level": {"over_the_film's_valence_edge_eV": 5.68, "share_on_the_guest": 0.82}, "film's_strain_energy_eV": 5.86, "atoms_within_3.6_Å_of_the_guest_xyz": "O 0.27 -0.59 1.81; O -0.11 2.17 -0.93; O 2.33 -0.49 -0.46; Si -1.46 -1.97 0.12; O -0.43 0.80 -3.06; O 1.12 2.74 1.22; Si 2.78 -1.90 0.32; O -0.73 -3.15 1.03; Si 0.21 3.43 0.10; O 1.68 -3.03 0.03; Si 0.04 -0.96 3.33; Si -0.14 2.32 -2.60; O -2.83 -1.74 1.07; O -1.82 -2.79 -1.28"}, "highest_top": {"distance_from_the_lowest_site_Å": 2.7, "film's_bonds_changed_since_then": {"made": {"Si–O": 1}}, "neighbours_Å": "none (the nearest is O at 2.69)", "guest's_Bader_charge_e": 0.31, "cell's_moment_μB": 5.0, "guest's_Hirshfeld_moment_μB": 5.03, "highest_filled_level": {"over_the_film's_valence_edge_eV": 4.38, "share_on_the_guest": 0.61}, "lowest_empty_level": {"over_the_film's_valence_edge_eV": 6.0, "share_on_the_guest": 0.74}, "film's_strain_energy_eV": 0.27, "atoms_within_3.6_Å_of_the_guest_xyz": "O 2.14 1.43 -0.78; O 0.50 1.41 2.73; Si 0.95 -2.91 1.06; O 0.96 -3.07 -0.59; O -0.48 -2.70 1.85; O 2.05 -2.01 1.90; O 0.39 -1.90 -2.87"}, "hops": [{"top_eV": 0.89, "neighbours_at_the_top_Å": "none (the nearest is O at 2.69)", "next_site_eV": 0.62, "neighbours_there_Å": "none (the nearest is O at 3.64)", "guest_moves_Å": 5.4, "film's_largest_move_Å": 1.0, "lesser_sites_passed": 1}, {"top_eV": 0.85, "neighbours_at_the_top_Å": "Si 3.02", "next_site_eV": 0.79, "neighbours_there_Å": "O 2.22, Si 2.53", "guest_moves_Å": 8.0, "film's_largest_move_Å": 0.4, "lesser_sites_passed": 4}], "film's_bonds_changed_at_the_end": {"made": {"Si–O": 1}}, "lasting_change_in_the_film_eV": 0.0}}}, "run_times": ["further relaxations at one charge, in r²SCAN at the searches' cutoff, in our DFT code, 2 runs (109 atoms): 106 to 123 s each on one H100.", "a stretch of the search for hops, in r²SCAN at the searches' cutoff, in our DFT code, 2 runs (109 atoms): 1,005 to 1,290 s each on one H100.", "single points in r²SCAN, with the search for lower states, in our DFT code, 4 runs (108 to 109 atoms): 260 to 713 s each on 8 vCPUs (AMD EPYC 9755).", "single points in r²SCAN, then r²SCAN+rVV10, then PBEsol, with the search for lower states, in our DFT code, 5 runs (109 atoms): 239 to 320 s each on 8 vCPUs (AMD EPYC 9755).", "single points in HSE06, then DD-PBE0, with the search for lower states, in our DFT code, 5 runs (109 atoms): 32 to 35 s each on one H100.", "relaxations of the film with the guest taken out, in r²SCAN at the searches' cutoff, in our DFT code, 2 runs (108 atoms): 176 to 211 s each on 4 vCPUs (AMD EPYC 9755)."]}